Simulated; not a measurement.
{"formula": "VSi2", "space_group": "Fddd", "property": "Bader charges", "method": {"name": "r²SCAN, with Bader's analysis of the density", "program": "our DFT code", "known_error": "In our tests on over 100 crystals, our DFT code's and VASP's mean charges of an element differed by 0.01 e in the median, and by about 0.3 e at most, in perchlorates, where our DFT code's match a calculation with all the electrons."}, "notes": ["A Bader charge is not an oxidation state: in a salt it's usually smaller, and in an alloy it also counts how the atoms share the space.", "Our own script averages the atoms' charges, and gives any maximum of the density on a bond between two like atoms of a non-metal or metalloid to those atoms.", "Electrons between the atoms, as in an electride, count as an atom's unless the density has a maximum there."], "caution": "The crystal's structure or ground state is in some doubt; see the notes after the results.", "structure": {"origin_choice": 2, "cell": {"a": 4.507, "b": 7.959, "c": 8.366}, "sites": [["V", "8a", 0.125, 0.125, 0.125], ["Si", "16f", 0.125, 0.4647, 0.125]], "relaxed_in": "r²SCAN", "starting_structure": "a calculated one from the Alexandria database"}, "values": {"mean_charges_e": {"V": 0.88, "Si": -0.44}, "mean_basin_volumes_Å3": {"V": 9.7, "Si": 13.9}}, "ground_state": {"method": "r²SCAN", "program": "our DFT code", "energy_above_hull_meV_per_atom": 25, "magnetic_order": "none"}, "notes_on_the_results": {"notes": ["The remaining notes are on the crystal's structure and ground state.", "The crystal lies 25 meV per atom above another structure of this formula, a measured one (COD 1532198) in space group P6_222."]}, "run_times": {"this_property": ["Our DFT code, r²SCAN single point with Bader charges (6 atoms, 1,215 k-points): 19 s on 4 vCPUs (AMD EPYC)."]}}